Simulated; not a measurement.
{"formula": "GaAs", "crystal": "GaAs", "space_group": "F-43m", "property": "how much a point defect lowers the lattice thermal conductivity", "of": {"defect": "Cl on As's site", "site": "4c (0.25, 0.25, 0.25)", "charge": 0, "unpaired_electrons": 0, "guest's_distance_from_that_site_in_r²SCAN_Å": 0.96, "masses_amu": {"Cl": 35.4, "As": 74.9}, "1e20_per_cm3_as_percent_of_the_atoms": 0.23}, "series": ["Defects on As's site in GaAs, at a charge of 0, as scatterers of heat", "Cl on As's site in GaAs, at each charge, as a scatterer of heat", "Cl on As's site in different crystals, at a charge of 0, as a scatterer of heat"], "method": {"programs": "VASP 6.6.1 for the forces, phono3py 4.13 for three-phonon scattering and the Boltzmann equation, FourPhonon 1.3 for four-phonon scattering, and our own scripts for the sum over the three lowest branches, isotope scattering (by Tamura's formula), relaxations, force constants and T-matrix", "steps": ["The defect's spin and starting structure were taken from a separate search of ours in VASP, among several structures. By that search's energies in r²SCAN, set against HSE06's band edges, this is its stable charge for Fermi levels from 1.03 to 1.36 eV above the valence-band top, in a gap of 1.36 eV.", "It was relaxed in r²SCAN in supercells of 64 and 216 sites, and from r²SCAN's structure in HSE06 and in PBEsol in 64, each at that method's own lattice constants. Since one k-point can distort a defect in the small supercell, r²SCAN relaxed it there with 4 symmetric ones, and the force that one alone then leaves was taken out of the other two methods' relaxations. Its distances and stretching constants are given for the large supercell in r²SCAN, and for the small one in the other two.", "In each of those, force constants were calculated for the guest and its first neighbours, and for any far-moved or spin-bearing atoms and their neighbours, by moves of ±0.02 Å, with symmetry used for equivalent atoms. HSE06 and PBEsol take the change from the small supercell to the large one from r²SCAN. Further out, to about 11 Å, the change in the force constants comes from the defect's strain and the pure crystal's third-order constants.", "Each phonon's rate of scattering is the T-matrix's, which holds to all orders for one defect in an endless crystal (after Mingo and others, 2010). It's averaged over the defect's orientations, multiplied by the concentration, and added to the phonon's other rates. A rate that is given for a frequency is a weighted mean over the phonons within about 12% of it, each scaled to it as the fourth power (or within about 20% and as the square, for the pure crystal's). So near a sharp resonance it can be far from the rate at that very frequency. Mass and bonds interfere, so their separate parts don't add up to the whole. A resonance here is a frequency at which one scattering channel's phase shift rises through an odd multiple of π/2, where that channel scatters as strongly as it can. It may be sharp or very broad, and is counted only if the shift goes on by at least 0.1π before it falls back. The shifts are found with the crystal's spectrum smoothed over about 0.2% of its highest frequency, so a resonance that needs a sharper feature of that spectrum, such as a flat band's edge, isn't counted. In 200 tests on coarser grids of frequencies and wavevectors, 96% gave the same result within 3%. In the others the lowest resonance moved by up to 60%, or was found on only one grid.", "The pure crystal was relaxed in each method, at 0 K and with no thermal expansion. HSE06's was relaxed in r²SCAN with the hybrid's change in the forces and stress added, as found in a supercell of 64 atoms.", "Its harmonic force constants come from moving each atom by ±0.02 Å, in r²SCAN in a supercell of 216 atoms. HSE06's and PBEsol's are those, plus the method's own difference from r²SCAN in 64 atoms. Each supercell has one k-point, away from Γ, and a cutoff of 420 eV. The host's Ga has its d shell in the PAW core. The dipoles' long-range part has VASP's Born charges in PBEsol, and the electronic permittivity in r²SCAN from our DFT code. It's multiplied by 1.01 in HSE06 and 0.88 in PBEsol, as fitted to their distant force constants.", "Its third- and fourth-order constants were fitted to the forces in small, randomly shaken supercells, in r²SCAN and in PBEsol. HSE06 has no fit of its own. It takes r²SCAN's, with the third order multiplied by 1.03, the ratio of the two methods' cubic forces in one shaken supercell.", "The conductivity is the lattice's alone, with three-phonon, four-phonon and natural isotope scattering, and is a mean over directions unless one is named. Relaxation times were summed over a mesh of 29,791 wavevectors, except in the three lowest branches, which our own script summed over 6,000 distinct ones that crowd towards Γ. There the three- and four-phonon rates are interpolated, with the three-phonon ones near Γ calculated on meshes two and four times as fine. For longer waves than were calculated, both are taken to fall as the square of the frequency. What the full solution of the Boltzmann equation adds to the relaxation times' result was taken from a mesh of 9,261 wavevectors, and the tunnelling between branches was added."], "known_error": "This method missed our pass mark against measurements at 300 K. For 11 impurities that give few free carriers, r²SCAN's added thermal resistivity is typically off by a factor of 1.6, either way, where the mark was 1.5. The worst three are off by 2.5 to 3, and the conductivity itself typically by 22%. Of 21 pairs of their samples that differ clearly, 15 are in the right order. A twelfth impurity gave no result. The change in the force constants is cut off beyond the nearest atoms, in every method alike. Against r²SCAN's own forces for a frozen sound wave, on ten dopants, that put the bonds' part of the scattering off by about 10% in the middle of the acoustic band, and by a typical factor of 1.5 (2.7 at worst) at the lowest frequencies tested, either way. Against published calculations of 12 defects, r²SCAN's added resistivity is within 40% for nine. For three shallow dopants it's about two to four times smaller than theirs, which we haven't explained."}, "results": {"r²SCAN": {"mean_conductivity_at_300_K_W_per_m_K": {"pure": 43.2, "1e17 per cm³": 42.9, "1e18 per cm³": 40.9, "1e19 per cm³": 31.1, "1e20 per cm³": 14.0, "1e21 per cm³": 4.42}, "defects_per_cm3_that_lower_it_by": {"a tenth": 2.2e+18, "half": 3.5e+19}, "with_1e20_defects_per_cm3": {"fall_at_300_K_percent": 68, "added_thermal_resistivity_at_300_K_m_K_per_kW": 48, "conductivity_at_300_K_with_part_of_the_scattering_W_per_m_K": {"the change of mass alone": 39.8, "the change of the bonds alone": 13.9}, "other_conductivities_W_per_m_K": {"at 200 K": {"pure": 70.5, "with_defects": 17.7}, "at 400 K": {"pure": 30.7, "with_defects": 11.7}, "at 600 K": {"pure": 19.0, "with_defects": 8.93}, "with boundaries that limit free paths to 20 nm, at 300 K": {"pure": 7.19, "with_defects": 4.56}, "with boundaries that limit free paths to 100 nm, at 300 K": {"pure": 16.6, "with_defects": 7.15}, "with boundaries that limit free paths to 1000 nm, at 300 K": {"pure": 31.2, "with_defects": 9.33}}, "below_which_half_of_the_heat_is_carried_by_relaxation_times_at_300_K": {"frequency_THz": {"pure": 1.8}, "free_path_nm": {"pure": 190}}, "mean_scattering_rates_of_phonons_at_300_K_per_ns": {"0.5 THz": {"by_the_defects": 1.1, "by_their_mass_alone": 0.0034, "by_their_bonds_alone": 1.2, "in_the_pure_crystal": 2.2}, "1 THz": {"by_their_mass_alone": 0.06, "by_their_bonds_alone": 180, "in_the_pure_crystal": 4.8}, "1.5 THz": {"by_the_defects": 77, "by_their_mass_alone": 0.38, "by_their_bonds_alone": 130, "in_the_pure_crystal": 9.0}, "2 THz": {"by_the_defects": 92, "by_their_mass_alone": 2.2, "by_their_bonds_alone": 77, "in_the_pure_crystal": 30}, "3 THz": {"by_the_defects": 89, "by_their_mass_alone": 8.2, "by_their_bonds_alone": 78, "in_the_pure_crystal": 49}, "4 THz": {"by_the_defects": 170, "by_their_mass_alone": 2.7, "by_their_bonds_alone": 230, "in_the_pure_crystal": 85}}}, "lowest_resonance": {"frequency_THz": 1.1}, "the_guest's_neighbours": [{"to": "2 Ga", "distance_Å": 2.41, "stretching_constant_eV_per_Å2": 2.0}, {"to": "2 Ga", "distance_Å": 2.97, "stretching_constant_eV_per_Å2": 0.7}], "As's_neighbours_in_the_pure_crystal": [{"to": "4 Ga", "distance_Å": 2.46, "stretching_constant_eV_per_Å2": 5.9}], "principal_stiffnesses_against_moving_that_atom_alone_eV_per_Å2": {"Cl": [1.0, 3.9, 5.9], "As in the pure crystal": [11.4, 11.4, 11.4]}}, "HSE06": {"mean_conductivity_at_300_K_W_per_m_K": {"pure": 46.9, "1e17 per cm³": 46.6, "1e18 per cm³": 44.1, "1e19 per cm³": 32.9, "1e20 per cm³": 14.1, "1e21 per cm³": 4.23}, "defects_per_cm3_that_lower_it_by": {"a tenth": 1.9e+18, "half": 3.1e+19}, "with_1e20_defects_per_cm3": {"fall_at_300_K_percent": 70, "added_thermal_resistivity_at_300_K_m_K_per_kW": 49, "conductivity_at_300_K_with_part_of_the_scattering_W_per_m_K": {"the change of mass alone": 43.1, "the change of the bonds alone": 14.0}, "other_conductivities_W_per_m_K": {"at 200 K": {"pure": 76.5, "with_defects": 17.7}, "at 400 K": {"pure": 33.4, "with_defects": 11.9}, "at 600 K": {"pure": 20.8, "with_defects": 9.21}, "with boundaries that limit free paths to 20 nm, at 300 K": {"pure": 7.42, "with_defects": 4.7}, "with boundaries that limit free paths to 100 nm, at 300 K": {"pure": 17.3, "with_defects": 7.38}, "with boundaries that limit free paths to 1000 nm, at 300 K": {"pure": 33.3, "with_defects": 9.48}}, "below_which_half_of_the_heat_is_carried_by_relaxation_times_at_300_K": {"frequency_THz": {"pure": 1.8}, "free_path_nm": {"pure": 220}}, "mean_scattering_rates_of_phonons_at_300_K_per_ns": {"0.5 THz": {"by_the_defects": 1.6, "by_their_mass_alone": 0.0033, "by_their_bonds_alone": 1.7, "in_the_pure_crystal": 1.9}, "1 THz": {"by_the_defects": 260, "by_their_mass_alone": 0.057, "by_their_bonds_alone": 260, "in_the_pure_crystal": 4.4}, "1.5 THz": {"by_the_defects": 64, "by_their_mass_alone": 0.35, "by_their_bonds_alone": 140, "in_the_pure_crystal": 7.9}, "2 THz": {"by_the_defects": 96, "by_their_mass_alone": 2.0, "by_their_bonds_alone": 75, "in_the_pure_crystal": 27}, "3 THz": {"by_the_defects": 88, "by_their_mass_alone": 8.7, "by_their_bonds_alone": 81, "in_the_pure_crystal": 50}, "4 THz": {"by_the_defects": 180, "by_their_mass_alone": 2.6, "by_their_bonds_alone": 230, "in_the_pure_crystal": 70}}}, "lowest_resonance": {"frequency_THz": 1.0}, "the_guest's_neighbours": [{"to": "2 Ga", "distance_Å": 2.41, "stretching_constant_eV_per_Å2": 1.7}, {"to": "2 Ga", "distance_Å": 2.96, "stretching_constant_eV_per_Å2": 0.7}], "As's_neighbours_in_the_pure_crystal": [{"to": "4 Ga", "distance_Å": 2.45, "stretching_constant_eV_per_Å2": 6.1}], "principal_stiffnesses_against_moving_that_atom_alone_eV_per_Å2": {"Cl": [0.9, 4.0, 5.9], "As in the pure crystal": [11.9, 11.9, 11.9]}}, "PBEsol": {"mean_conductivity_at_300_K_W_per_m_K": {"pure": 36.9, "1e17 per cm³": 36.7, "1e18 per cm³": 35.0, "1e19 per cm³": 26.7, "1e20 per cm³": 13.0, "1e21 per cm³": 4.51}, "defects_per_cm3_that_lower_it_by": {"a tenth": 2.2e+18, "half": 3.9e+19}, "with_1e20_defects_per_cm3": {"fall_at_300_K_percent": 65, "added_thermal_resistivity_at_300_K_m_K_per_kW": 50, "conductivity_at_300_K_with_part_of_the_scattering_W_per_m_K": {"the change of mass alone": 34.5, "the change of the bonds alone": 12.9}, "other_conductivities_W_per_m_K": {"at 200 K": {"pure": 61.0, "with_defects": 17.0}, "at 400 K": {"pure": 26.2, "with_defects": 10.7}, "at 600 K": {"pure": 16.1, "with_defects": 7.97}, "with boundaries that limit free paths to 20 nm, at 300 K": {"pure": 6.14, "with_defects": 3.94}, "with boundaries that limit free paths to 100 nm, at 300 K": {"pure": 13.6, "with_defects": 6.08}, "with boundaries that limit free paths to 1000 nm, at 300 K": {"pure": 25.8, "with_defects": 8.21}}, "below_which_half_of_the_heat_is_carried_by_relaxation_times_at_300_K": {"frequency_THz": {"pure": 1.6}, "free_path_nm": {"pure": 250}}, "mean_scattering_rates_of_phonons_at_300_K_per_ns": {"0.5 THz": {"by_the_defects": 0.91, "by_their_mass_alone": 0.0042, "by_their_bonds_alone": 0.95, "in_the_pure_crystal": 1.9}, "1.5 THz": {"by_the_defects": 130, "by_their_mass_alone": 0.56, "by_their_bonds_alone": 140, "in_the_pure_crystal": 11}, "2 THz": {"by_the_defects": 83, "by_their_mass_alone": 3.3, "by_their_bonds_alone": 77, "in_the_pure_crystal": 44}, "3 THz": {"by_the_defects": 71, "by_their_mass_alone": 10, "by_their_bonds_alone": 69, "in_the_pure_crystal": 70}, "4 THz": {"by_the_defects": 160, "by_their_mass_alone": 2.9, "by_their_bonds_alone": 230, "in_the_pure_crystal": 130}}}, "lowest_resonance": {"frequency_THz": 1.1}, "the_guest's_neighbours": [{"to": "2 Ga", "distance_Å": 2.43, "stretching_constant_eV_per_Å2": 1.8}, {"to": "2 Ga", "distance_Å": 2.93, "stretching_constant_eV_per_Å2": 0.7}], "As's_neighbours_in_the_pure_crystal": [{"to": "4 Ga", "distance_Å": 2.46, "stretching_constant_eV_per_Å2": 5.9}], "principal_stiffnesses_against_moving_that_atom_alone_eV_per_Å2": {"Cl": [0.8, 3.5, 5.5], "As in the pure crystal": [10.9, 10.9, 10.9]}}}, "structure": {"host": {"cell_in_Å": {"r²SCAN": {"a": 5.672}, "HSE06": {"a": 5.667}, "PBEsol": {"a": 5.683}}, "sites_in_r²SCAN": [["Ga", "4a", 0.0, 0.0, 0.0], ["As", "4c", 0.25, 0.25, 0.25]], "starting_structure": "a measured one from the Crystallography Open Database"}, "the_guest's_place_in_r²SCAN_as_fractions_of_the_cell": [0.25, 0.25, 0.42], "nearby_atoms_in_r²SCAN_in_Å_from_the_guest_with_x_along_a_and_y_in_the_plane_of_a_and_b": [["Cl", 0.0, 0.0, 0.0], ["Ga", 1.61, -1.61, 0.8], ["Ga", -1.61, 1.61, 0.8], ["Ga", -0.95, -0.95, -2.65], ["Ga", 0.95, 0.95, -2.65], ["As", 2.92, 0.02, 1.98], ["As", -0.02, -2.92, 1.98], ["As", -2.92, -0.02, 1.98], ["As", 0.02, 2.92, 1.98], ["As", 2.59, 2.59, -1.09], ["As", -2.59, -2.59, -1.09], ["Ga", -1.42, -1.42, 3.35], ["Ga", 1.42, 1.42, 3.35], ["As", 2.81, -2.81, -0.96], ["As", -2.81, 2.81, -0.96]]}, "notes": {"on all the methods": ["These values are for this defect alone, spread at random, with no clusters or precipitates. The higher concentrations may be far more than the crystal can dissolve.", "In r²SCAN the guest has moved 1.0 Å off the site of the As that it replaces, so it isn't a plain substitution.", "Spin–orbit coupling is left out.", "In r²SCAN, the added resistivity at 1e20 per cm³ changes by 1.3% without the finest mesh of wavevectors, by relaxation times.", "The pure crystal's own force constants and scattering rates were calculated once beforehand, in 113 core-hours, which the runs below leave out."], "on r²SCAN": ["The guest is held so loosely that it would move by 0.20 Å (root mean square) along its softest direction at 300 K, against 0.09 Å in the pure crystal. Harmonic force constants describe that poorly, so these values are rough.", "Left free, it lost some of the symmetry of r²SCAN's structure in the small supercell, but gained under 1 meV by that. The single k-point lacks that symmetry too and is the likely cause, so it was relaxed again with the symmetry held, and that is the structure used."], "on HSE06": ["The guest is held so loosely that it would move by 0.21 Å (root mean square) along its softest direction at 300 K, against 0.09 Å in the pure crystal. Harmonic force constants describe that poorly, so these values are rough."], "on PBEsol": ["The guest is held so loosely that it would move by 0.22 Å (root mean square) along its softest direction at 300 K, against 0.10 Å in the pure crystal. Harmonic force constants describe that poorly, so these values are rough.", "Left free, it lost some of the symmetry of r²SCAN's structure in the small supercell, but gained under 1 meV by that. The single k-point lacks that symmetry too and is the likely cause, so it was relaxed again with the symmetry held, and that is the structure used."]}, "run_times": ["r²SCAN relaxation in VASP, 4 runs (64 to 216 atoms): 204 to 1,117 s each on 32 vCPUs (AMD EPYC, Intel Xeon).", "r²SCAN relaxation in VASP (64 atoms): 101 s on 16 vCPUs (Intel Xeon).", "r²SCAN force constants in VASP (64 atoms): 1,896 s on 16 vCPUs (Intel Xeon).", "the change in the force constants, and the supercell's stability, 4 runs: 1 to 2 s each on 4 vCPUs (AMD EPYC).", "r²SCAN force constants in VASP, 9 runs (216 atoms): 955 to 1,940 s each on 32 vCPUs (AMD EPYC, Intel Xeon).", "the T-matrix, and the Boltzmann equation in phono3py, 3 runs: 303 to 390 s each on 16 vCPUs (Intel Xeon).", "the scattering's phase shifts, for any resonances, 3 runs: 81 to 100 s each on 16 vCPUs (AMD EPYC).", "HSE06 relaxation in VASP (64 atoms): 438 s on 16 vCPUs (AMD EPYC).", "HSE06 force constants in VASP, 2 runs (64 atoms): 1,509 to 2,701 s each on 16 vCPUs (AMD EPYC).", "PBEsol relaxation in VASP, 2 runs (64 atoms): 90 to 97 s each on 16 vCPUs (AMD EPYC).", "PBEsol force constants in VASP (64 atoms): 743 s on 16 vCPUs (AMD EPYC)."]}